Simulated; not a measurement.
{"formula": "C10H8N4O2", "space_group": "P2_1/c", "property": "spin–orbit splittings at the band edges", "method": {"name": "r²SCAN with spin–orbit coupling", "program": "dft", "known_error": "In our tests on 11 semiconductors with no atom heavier than tellurium, r²SCAN's split-off energies were typically 5% under the measured ones (in Carrier and Wei, arXiv:cond-mat/0403409), while its gaps are usually too narrow, and its spin splittings have had only one test against measurement (Sakano et al., arXiv:1205.3005)."}, "notes": ["The bands, and so the gap, were made self-consistent with spin–orbit coupling, with no atom moved.", "The crystal has an inversion, which with time reversal keeps every level twofold, so no band's spins are split.", "Coordinates of k are in the reciprocal axes of the conventional cell."], "caution": "The crystal's structure or ground state is in some doubt; see the notes after the results.", "structure": {"cell": {"a": 4.758, "b": 16.393, "c": 6.384, "beta": 107.5}, "sites": [["C", "4e", 0.0231, 0.0832, 0.4509], ["C", "4e", 0.1285, 0.5567, 0.889], ["C", "4e", 0.1463, 0.0275, 0.3455], ["C", "4e", 0.1756, 0.1963, 0.2812], ["C", "4e", 0.3817, 0.6019, 0.6569], ["H", "4e", 0.081, 0.1721, 0.1161], ["H", "4e", 0.1404, 0.2384, 0.783], ["H", "4e", 0.2568, 0.0462, 0.2272], ["H", "4e", 0.4095, 0.1813, 0.3415], ["O", "4e", 0.0248, 0.1628, 0.4262], ["N", "4e", 0.2391, 0.6158, 0.799], ["N", "4e", 0.486, 0.0993, 0.9704]], "relaxed_in": "r²SCAN+rVV10", "starting_structure": "a measured one from the Crystallography Open Database"}, "values": {"r²SCAN_gap_without_the_coupling_eV": 1.61, "r²SCAN_gap_with_the_coupling_eV": 1.61, "valence_top_at": "near k = (0.42, 0, −0.62)", "conduction_bottom_at": "near k = (0.06, 0, 0.43)", "valence_spin_splitting_meV": 0, "valence_spin_splitting_coefficient_α_eV_Å": 0, "conduction_spin_splitting_meV": 0, "conduction_spin_splitting_coefficient_α_eV_Å": 0}, "ground_state": {"method": "r²SCAN+rVV10", "program": "dft", "energy_above_hull_meV_per_atom": 374, "magnetic_order": "none"}, "notes_on_the_results": {"notes": ["Without the coupling, neither edge is a threefold level that lies clear of the other bands, so no split-off energy is given.", "The remaining notes are on the crystal's structure and ground state.", "Its volume ends 6% smaller than in the measured structure from which it began. The calculation leaves out thermal and zero-point expansion.", "In our tests on crystals of molecules, so narrow a gap in r²SCAN+rVV10 was typically 25 to 40% narrower than HSE06's, which may itself be too narrow."]}, "run_times": {"this_property": ["r²SCAN single point (48 atoms, 20 k-points): 23 s on 4 vCPUs (Intel Xeon).", "r²SCAN single point (48 atoms, 80 k-points): 17 s on 16 vCPUs (Intel Xeon).", "r²SCAN single point with band energies, 3 runs (48 atoms, 20 k-points): from 10 s (bands at 10 k-points) to 20 s (bands at 62 k-points) on 16 vCPUs (Intel Xeon), summing to 42 s.", "r²SCAN+SOC single point with band energies (48 atoms, 20 k-points, with a search for the band edges over many further k-points): 67 s on 16 vCPUs (Intel Xeon).", "Together these used 35 vCPU-minutes."]}}